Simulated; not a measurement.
{"formula": "BaCrN3", "space_group": "P2_1/m", "property": "band gap", "method": {"name": "HSE06, without phonons or spin–orbit coupling", "program": "dft", "known_error": "In our tests HSE06 and r²SCAN disagreed on which magnets are half-metals, as on Co₂MnSi and Co₂FeSi, and we have no test of one spin's gap against measurement."}, "notes": ["HSE06 exaggerates a metal's splitting of the spins, and can make a half-metal of one that really has no such gap, or no moments.", "The calculation keeps the crystal's symmetry, so it could miss a gap that needs orbitals or charges to order, or atoms to pair.", "The remaining notes are on the crystal's structure and ground state.", "r²SCAN can give a metal moments that are too large, or that the real one lacks, and can choose the wrong order."], "caution": "The crystal's structure or ground state is in some doubt; see the notes after the results.", "values": {"band_gap_eV": 0.0, "gap_of_one_spin_eV": 1.79}, "structure": {"cell": {"a": 4.163, "b": 5.745, "c": 6.444, "beta": 103.3}, "sites": [["Ba", "2e", 0.3882, 0.25, 0.7278], ["Cr", "2e", 0.0819, 0.25, 0.1687], ["N", "2a", 0, 0, 0], ["N", "2e", 0.4941, 0.25, 0.3164], ["N", "2e", 0.8114, 0.25, 0.3687]], "relaxed_in": "r²SCAN", "starting_structure": "a calculated one from the Alexandria database"}, "ground_state": {"method": "r²SCAN", "program": "dft", "energy_above_hull_meV_per_atom": 50, "band_gap_eV": 0.0, "magnetic_order": "ferromagnetic"}, "notes_on_the_results": {"notes": ["The valence and conduction bands overlap, by at least 0.23 eV.", "It is a half-metal in HSE06: the minority spin has a gap of 1.79 eV, with the Fermi level about 0.7 eV above the gap's lower edge.", "In r²SCAN it is a half-metal too.", "The remaining notes are on the crystal's structure and ground state.", "The ground state's bands, in r²SCAN, touch or overlap only slightly, and that functional can close a real gap."]}, "run_times": {"this_property": ["HSE06 single point with band energies, 2 runs (10 atoms, 112 k-points, bands at 11 k-points, spin-polarised): 54 to 62 s each on 16 vCPUs (AMD EPYC).", "PBEsol+U single point, 4 runs (10 atoms, 20 k-points, spin-polarised): 6 to 8 s each on 4 vCPUs (AMD EPYC), summing to 28 s.", "PBEsol+U search for the lowest filling of the orbitals (10 atoms, 20 k-points, spin-polarised, light settings): 6 s on 4 vCPUs (AMD EPYC).", "Together these used 33 vCPU-minutes."]}}